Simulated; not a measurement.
{"formula": "Sr3FeN3", "space_group": "P6_3/m", "property": "magnetic moments under pressure", "method": {"name": "r²SCAN, from cells of slightly less and more volume with the shape and atoms relaxed, at 0 K", "program": "dft", "known_error": "In our tests of r²SCAN on three strongly magnetic metals, the net moment's fall with pressure was within 12% of the measured one in two of them, but three times too small in YFe₂, and in 29 crystals whose d ln m/d ln V was 1 or more, another meta-GGA found no magnetic order in half, and typically differed by a factor of two in the rest."}, "notes": ["The remaining notes are on the crystal's structure and ground state.", "r²SCAN can give a metal moments that are too large, or that the real one lacks, and can choose the wrong order."], "caution": "The crystal's structure or ground state is in some doubt; see the notes after the results.", "structure": {"cell": {"a": 7.612, "c": 5.284}, "sites": [["Sr", "6h", 0.3602, 0.0848, 0.25], ["Fe", "2c", "1/3", "2/3", 0.25], ["N", "6h", 0.1171, 0.6887, 0.25]], "relaxed_in": "r²SCAN", "starting_structure": "a calculated one from the Materials Project"}, "values": {"log_moment_slope_with_log_volume": 0.21, "hydrostatic_bulk_modulus_GPa": 58.9}, "ground_state": {"method": "r²SCAN", "program": "dft", "energy_above_hull_meV_per_atom": 0, "magnetic_order": "antiferromagnetic"}, "notes_on_the_results": {"notes": ["With 2% less and more volume (steps of 0.02 in ln V), and the shape and atoms relaxed, in the same magnetic order, the pressure changes by +1.27 and −1.08 GPa, which is a bulk modulus of 58.9 GPa. Each 1% of volume changes a by 0.41% and c by 0.17%.", "The integral of the spin density's size, which is 0.43 μB per atom, changes by −0.44% when squeezed and by +0.40% when stretched, so d ln m/d ln V is 0.21.", "The remaining notes are on the crystal's structure and ground state.", "The ground state's bands, in r²SCAN, touch or overlap only slightly, and that functional can close a real gap."]}, "run_times": {"this_property": ["r²SCAN relaxation in a fixed cell, 7 runs (14 atoms, 490 k-points, spin-polarised): from 35 s (2 steps) to 70 s (4 steps) on 16 vCPUs (AMD EPYC), summing to 6.0 min."]}}